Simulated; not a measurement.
{"formula": "Ba6TeSe2S3", "space_group": "C2/m", "property": "surface energy and band edges", "of": {"face": "(1 0 0)", "terminations": ["Ba2TeS, with BaSeS at 3.28 Å beneath it as cut", "BaSeS, with Ba at 0.12 Å beneath it as cut"]}, "method": {"name": "r²SCAN+rVV10 on a slab, with HSE06 for the band edges that are marked so", "program": "dft", "known_error": "In our tests on ten faces, ionisation energies were on average 0.4 eV off in HSE06 and 0.8 in r²SCAN, and up to 1.1 and 1.7 too low (MgO), and seven faces' affinities 0.3 and 0.4 eV off on average, and up to 0.9 and 1.2; the surface energy is untested."}, "notes": ["The band edges are the crystal's own, and leave out the face's states in the gap, which either side may hold.", "The cut breaks 4.6 Ba–S (3.24 to 3.26 Å), 2.3 Ba–Se (3.33 Å) and 2.3 Ba–Te (3.40 Å) bonds per nm², for the two new faces together.", "The slab's two sides differ, so its energy and stress are their means, and any pair of numbers is in the order of the terminations.", "The slab is bare and stoichiometric. A learned potential (PET-OMat) chose its cut and starting positions, from which r²SCAN+rVV10 relaxed it, with its middle held. A reconstruction may have been missed.", "The remaining notes are on the crystal's structure and ground state.", "The gap in r²SCAN+rVV10 is typically 20 to 30% too narrow, by our tests.", "With spin–orbit coupling a gap in r²SCAN+rVV10 is usually too narrow, so it needn't be nearer the real one than the gap without."], "structure": {"cell": {"a": 20.253, "b": 4.64, "c": 9.302, "beta": 103.38}, "sites": [["Ba", "4i", 0.1656, 0, 0.5872], ["Ba", "4i", 0.1725, 0, 0.0817], ["Ba", "4i", 0.4982, 0, 0.266], ["Te", "2a", 0, 0, 0], ["Se", "4i", 0.3328, 0, 0.6653], ["S", "2c", 0, 0, 0.5], ["S", "4i", 0.3337, 0, 0.1686]], "relaxed_in": "r²SCAN+rVV10", "starting_structure": "a calculated one from the Alexandria database", "slab": {"atoms": 36, "thickness_A": 29.6, "surface_cell": {"a": 4.64, "b": 9.3, "gamma": 90.0}}}, "values": {"mean_surface_energy_J_per_m2": 0.42, "ionisation_energy_eV": [4.64, 4.29], "electron_affinity_eV": [2.6, 2.26], "ionisation_energy_hse06_eV": [4.88, 4.53], "electron_affinity_hse06_eV": [2.36, 2.01], "filled_surface_states_above_valence_top_eV": 0.33, "mean_tensile_surface_stress_averaged_over_directions_N_per_m": 0.6, "outer_atoms_move_out_from_slab_middle_A": [{"Ba": -0.09, "S": -0.18, "Te": 0.18}, {"Se": -0.01, "S": -0.08, "Ba": -0.08}]}, "ground_state": {"method": "r²SCAN+rVV10", "program": "dft", "energy_above_hull_meV_per_atom": 21, "magnetic_order": "none"}, "notes_on_the_results": {"notes": ["The values leave out spin–orbit coupling, which takes the crystal's gap from 2.04 to 1.90 eV, and can move both band edges.", "Another cut of this face gives 0.47 J/m²."]}, "run_times": {"this_property": ["The learned potential PET-OMat, first guess at the structure, which DFT may not use (12 atoms): 6 s on 4 vCPUs (Intel Xeon).", "The learned potential PET-OMat, screening and relaxations of candidate slabs, 3 runs (at most 128 atoms): from 29 s (1 face) to 5.6 min (17 faces) on 16 vCPUs (AMD EPYC), summing to 6.8 min.", "r²SCAN+rVV10 single point, 13 runs: from 10 s (12 atoms, 44 k-points) to 3.4 min (96 atoms, 4 k-points, cell with vacuum) on 16 vCPUs (Intel Xeon), summing to 13 min.", "r²SCAN+rVV10 single point, 4 runs: from 22 s (12 atoms, 45 k-points) to 53 s (24 atoms, 6 k-points, cell with vacuum) on 4 vCPUs (Intel Xeon), summing to 2.3 min.", "r²SCAN+rVV10 relaxation in a fixed cell, 8 runs (cell with vacuum): from 35 s (36 atoms, 8 k-points, 2 steps) to 3.2 min (96 atoms, 4 k-points, 5 steps) on 16 vCPUs (Intel Xeon), summing to 10 min.", "r²SCAN+rVV10 single point with band energies, 4 runs (cell with vacuum): from 68 s (36 atoms, 15 k-points, bands at 18 k-points) to 10 min (96 atoms, 4 k-points, bands at 14 k-points) on 16 vCPUs (Intel Xeon), summing to 16 min.", "r²SCAN+rVV10 single point with band energies, 2 runs (12 atoms, bands at 1 k-point): 14 s (30 k-points) and 16 s (25 k-points) on 4 vCPUs (Intel Xeon).", "HSE06 single point with band energies (12 atoms, 30 k-points, bands at 2 k-points): 21 s on 16 vCPUs (Intel Xeon).", "HSE06 single point, 4 runs (cell with vacuum): from 60 s (24 atoms, 6 k-points) to 2.0 min (48 atoms, 2 k-points) on 16 vCPUs (Intel Xeon), summing to 5.2 min.", "Together these used 14 vCPU-hours.", "These runs were for 4 cuts of its faces together."]}}